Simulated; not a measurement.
{"formula": "K2ReI2Cl4", "space_group": "I4/mmm", "property": "effective masses", "method": {"name": "r²SCAN+rVV10 without spin–orbit coupling or phonons, as the bare bands' conductivity masses, averaged over each edge's carriers at 300 K", "program": "The DFT code and BoltzTraP2 26.3.1"}, "notes": ["A carrier's mass is the harmonic mean over directions.", "The distance to the next band is the least at one k-point, among the states within 0.1 eV of the edge.", "Spin–orbit coupling on its heavy atoms can change the masses markedly.", "The moments are held in their order, which a real crystal may have lost at 300 K. Another order, even of nearly the same energy, can halve or double a heavy mass.", "Values are capped at 50 mₑ. A heavier mass is only rough, and the interpolation's noise can make it far too light.", "The remaining notes are on the crystal's structure and ground state.", "Without a U, the gap in r²SCAN+rVV10 of a compound with moments on an open d shell can be several times too narrow.", "With spin–orbit coupling a gap in r²SCAN+rVV10 is usually too narrow, so it needn't be nearer the real one than the gap without.", "The magnetic orders were compared without spin–orbit coupling, which is strong on Re, and can change which is lowest.", "r²SCAN+rVV10 can choose the wrong magnetic order, or give one to a crystal that really has none."], "caution": "Some of these results are doubtful; see the notes after them.", "values": {"electron_mass_mₑ": 5.9, "electron_masses_by_direction_mₑ": {"in the ab plane": 6.3, "along c": 5.1}, "electron_density_of_states_mass_mₑ": 7.2, "effective_density_of_conduction_states_at_300_K_per_cm3": 4.8e+20, "distance_to_the_next_conduction_band_of_its_spin_eV": 0.0, "hole_mass_mₑ": 2.4, "hole_masses_by_direction_mₑ": {"in the ab plane": 1.6, "along c": "over 50"}, "hole_density_of_states_mass_mₑ": 3.4, "effective_density_of_valence_states_at_300_K_per_cm3": 1.5e+20, "distance_to_the_next_valence_band_of_its_spin_eV": 0.11}, "structure": {"cell": {"a": 7.217, "c": 10.56}, "sites": [["K", "4d", 0, 0.5, 0.25], ["Re", "2a", 0, 0, 0], ["I", "4e", 0, 0, 0.2587], ["Cl", "8h", 0.2311, 0.2311, 0]], "relaxed_in": "r²SCAN+rVV10", "starting_structure": "a calculated one from the Alexandria database"}, "ground_state": {"method": "r²SCAN+rVV10", "program": "dft", "energy_above_hull_meV_per_atom": 30, "magnetic_order": "antiferromagnetic"}, "notes_on_the_results": {"notes": ["Holes: 1.58 mₑ in the ab plane and over 510 along c, with a harmonic mean of 2.37. Their density-of-states mass, with all bands and valleys, is 3.36 mₑ. At the edge's own wavevector, the next band of its spin lies 0.35 eV lower. Among the states within 0.1 eV of the edge, that vertical distance falls to about 0.11 eV.", "The magnetic cell is twice as large as the crystal's primitive cell. That folds the bands, so the next band can be the same one, brought from another wavevector."], "on_the_method": {"known_error": "We have no test on magnets or on bands as narrow as its electrons', whose masses depend strongly on the functional, and whose real carriers often hop as small polarons."}}, "run_times": {"this_property": ["r²SCAN+rVV10 single point with band energies, 6 runs (18 atoms, 72 k-points, spin-polarised): from 6 s (bands at 1 k-point) to 1.7 min (bands at 320 k-points) on 16 vCPUs, summing to 4.9 min.", "BoltzTraP2, band interpolation and Boltzmann transport (18 atoms, 12 bands, 230 irreducible k-points): 4 s on 4 vCPUs (AMD EPYC).", "Together these used 78 vCPU-minutes."]}}